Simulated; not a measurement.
{"formula": "Ta6Cr5Mn", "space_group": "Immm", "property": "magnetic ground state among collinear orders", "method": {"name": "r²SCAN", "program": "dft", "known_error": "On metals of V to Ni other than oxides and halides in our tests, it told rightly whether a magnet has a net moment or is an antiferromagnet in 82 of 96, made strong magnets' net moments 14% too large on average, and gave moments to 13 of 22 that have no magnetic order. Its competing phases and elements may have used any of our builds. Put on one zero, their energies agreed within 0.13 meV per atom in nine of ten, but about one magnetic run in fifty ended in another state."}, "notes": ["The moments are spins alone, and a site's is that within a sphere whose radius is about 0.4 of its atom's shortest bond.", "A label such as Ta1 counts that element's sites, in the structure's order.", "The values with spin–orbit coupling rest on a further run, with no atom moved and the spins started along c. All the others leave it out.", "Moments that are too large can reverse the polarisation's sign, as they do in iron.", "r²SCAN puts the magnetic metals Cr, Fe and Co too low in energy beside many of their compounds, so one that has been made can seem unstable, most of all where that element is among its competing phases.", "In our tests r²SCAN made most magnetic metals' net moments too large, a few by over half. A weak moment can be several times too large, and even a large one may not be real."], "caution": "Some of these results are doubtful; see the notes after them.", "structure": {"cell": {"a": 4.37, "b": 6.176, "c": 13.101}, "sites": [["Ta", "4g", 0, 0.2524, 0], ["Ta", "8l", 0, 0.2489, 0.3342], ["Cr", "2b", 0, 0.5, 0.5], ["Cr", "4i", 0, 0, 0.1659], ["Cr", "4j", 0.5, 0, 0.3323], ["Mn", "2c", 0.5, 0.5, 0]], "relaxed_in": "r²SCAN", "starting_structure": "a calculated one from the Alexandria database"}, "values": {"magnetic_order": "ferromagnetic", "kind_of_order_is_decided_in_this_method": true, "net_moment_μB_per_formula_unit": 3.95, "magnetisation_T": 0.26, "site_moments_μB": {"Ta1": -0.22, "Ta2": -0.23, "Cr1": 1.03, "Cr2": 1.14, "Cr3": 0.98, "Mn": 0.5}, "spin_polarisation_at_fermi_level_percent": -63, "with_spin_orbit": {"sizes_of_spin_moments_μB": {"Ta": 0.22, "Cr": {"from": 0.96, "to": 1.14}, "Mn": 0.47}, "net_spin_moment_μB_per_formula_unit": 3.98}, "without_it_on_the_same_k_points": {"sizes_of_spin_moments_μB": {"Ta": 0.22, "Cr": {"from": 0.94, "to": 1.11}, "Mn": 0.47}, "net_spin_moment_μB_per_formula_unit": 3.81}, "list_of_orders": [{"order": "parallel spins", "energy_meV_per_magnetic_atom": 0}, {"order": "spins opposed in none of the Cr1–Cr2 pairs at 3.08 Å, 2/3 of the Cr2–Cr2 pairs at 4.38 Å and all of the Cr2–Mn pairs at 4.38 Å (0.9 μB on only 3/5 of the Cr and 0.2 μB on Mn)", "energy_meV_per_magnetic_atom": 13.3}, {"order": "spins opposed in half of the Cr1–Cr2 pairs at 3.08 Å, 1/4 of the Cr2–Cr3 pairs at 3.09 Å and 2/3 of the Cr2–Cr2 pairs at 4.38 Å (0.3 to 0.9 μB on Cr and 0.1 μB on Mn)", "energy_meV_per_magnetic_atom": 19.3}]}, "ground_state": {"method": "r²SCAN", "program": "dft", "energy_above_hull_meV_per_atom": 74}, "notes_on_the_results": {"notes": ["By their coarse meshes of k-points, the list's energies can be several meV off.", "The polarisation is averaged over about 0.1 eV, and is negative since it favours the minority spin.", "This is the lowest state found from 34 collinear starts. The list's distances and energies, per Cr, are from rougher runs with fewer k-points, on the structure relaxed from parallel spins. With the two compared states relaxed and with the full k-points, the best other state (spins opposed in none of the Cr1–Cr2 pairs at 3.08 Å, half of Cr2–Cr3 at 3.09 Å, 2/3 of Cr2–Cr2 at 4.38 Å and all of Cr2–Mn at 4.38 Å) lies 10.1 meV per Cr higher. The list leaves out further states, from +27 up."]}}